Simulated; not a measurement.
{"formula": "C9H9Br2CuN2", "space_group": "C2/m", "property": "refractive index and optical absorption", "method": {"name": "r²SCAN+rVV10 by independent particles, moved to HSE06's gap, without excitons, local fields, phonons or spin–orbit coupling", "program": "dft", "known_error": "In our tests on 54 crystals with direct gaps over 1.2 eV, it missed the refractive index measured below the gap by 3% on average, while Abbe numbers were about a quarter too high, and absorption near the edge was often only half the measured."}, "notes": ["The onsets share the error of HSE06's gap. In our tests on 80 compounds of Cu or Ag, HSE06 missed the measured gap by 0.35 eV on average, and was usually too narrow.", "Coordinates of k are in the reciprocal axes of the conventional cell.", "The remaining notes are on the crystal's structure and ground state.", "r²SCAN binds monovalent Cu in halides too weakly against divalent Cu and the metal, by 0.3 to 0.5 eV for each Cu atom in our tests against measurement. So it makes the real CuCl, CuBr and CuI unstable, and halides with less Cu too stable.", "r²SCAN+rVV10 puts Cu's and Ag's filled d levels too high, so such a compound's gap is typically 0.6 to 1.1 eV too narrow, and can close."], "caution": "Some of these results are doubtful; see the notes after them.", "values": {"refractive_index_at_long_wavelengths": 2.25, "electronic_permittivity": 5.15, "refractive_index_at_589_nm": 1.47, "refractive_index_at_589_nm_by_polarisation": {"along b": 1.05, "at 28° from c": 1.41, "at 35° from a": 1.94}, "birefringence_at_long_wavelengths": 0.587, "birefringence_at_589_nm": 0.896, "abbe_number": null, "onset_of_direct_absorption_at_1_per_μm_eV": 1.27, "onset_above_band_gap_eV": 0.05, "onset_of_direct_absorption_at_10_per_μm_eV": 1.27, "direct_absorption_at_589_nm_per_μm": 9.4, "efficiency_of_an_ideal_solar_cell_0.5_μm_thick_by_direct_absorption_percent": 28.8}, "structure": {"cell": {"a": 15.306, "b": 6.165, "c": 10.927, "beta": 97.45}, "sites": [["N", "4i", 0.1091, 0, 0.5449], ["N", "4i", 0.2101, 0, 0.775], ["H", "4i", 0.0015, 0, 0.6405], ["H", "4i", 0.0926, 0, 0.8491], ["H", "4i", 0.1973, 0, 0.3585], ["H", "4i", 0.2167, 0, 0.9664], ["H", "4i", 0.3612, 0, 0.3711], ["H", "4i", 0.386, 0, 0.7662], ["H", "4i", 0.4531, 0, 0.5765], ["H", "8j", 0.1965, 0.3558, 0.0934], ["Cu", "4g", 0, 0.288, 0], ["C", "4i", 0.0729, 0, 0.6476], ["C", "4i", 0.1228, 0, 0.7649], ["C", "4i", 0.1984, 0, 0.5546], ["C", "4i", 0.2394, 0, 0.4465], ["C", "4i", 0.2523, 0, 0.671], ["C", "4i", 0.2618, 0, 0.8973], ["C", "4i", 0.3297, 0, 0.4547], ["C", "4i", 0.3443, 0, 0.6783], ["C", "4i", 0.3818, 0, 0.5704], ["Br", "4i", 0.0921, 0, 0.121], ["Br", "4i", 0.4252, 0, 0.1441]], "relaxed_in": "r²SCAN+rVV10", "starting_structure": "a measured one from the Crystallography Open Database"}, "ground_state": {"method": "r²SCAN+rVV10", "program": "dft", "energy_above_hull_meV_per_atom": 247, "magnetic_order": "none"}, "notes_on_the_results": {"notes": ["Every transition is moved up by 0.88 eV, which makes the least direct gap 1.27 eV, as in HSE06. The band gap in HSE06 is 1.22 eV, and without phonons nothing is absorbed between the two.", "The transition across r²SCAN+rVV10's least direct gap, at a point near k = (0.52, 0.01, 0.16), is weak: its Kane energy 2|p|²/m is 0.14 eV, as a mean over polarisations. No transition at that point up to 3.0 eV higher has a mean Kane energy of 1 eV. But absorption is strong just above that gap, so the transition across the least direct gap doesn't describe the edge.", "Up to 8 eV, the mean ε₂, smoothed, has peaks of 8.2 at 1.3 eV, 2.9 at 4.4 eV, 4.2 at 5.6 eV and 3.3 at 6.3 eV.", "Light of 589 nm lies above the direct gap, so the index there is the real part of a complex one, which we haven't tested and which can change fast with the wavelength. The mean index rises by 0.2135 from 656 to 486 nm, for an Abbe number of 2.1, which doesn't count, since the crystal absorbs at or near those wavelengths.", "The mean indices, the absorption, its onsets and the efficiency are from n and k averaged over the three principal polarisations, whose permittivities are the eigenvalues of the complex tensor. The electronic permittivity is the mean of those eigenvalues in the static limit, and so needn't be the mean index squared. At 589 nm the three polarisations have indices of 1.05, 1.41 and 1.94, and coefficients 4πk/λ of 12, 15 and 1.2 per μm. Where the polarisations differ much, a real film or powder can be far from their mean, depending on its grains' size and orientation.", "Sunlight (AM1.5G) offers 39.0 mA/cm² above the band gap of 1.22 eV, of which a film 500 nm thick on a mirror, with no reflection at its front, absorbs 33.9. With only the radiative loss of a perfect absorber with that gap, a film's efficiency would be 28.8%. That is as uncertain as the absorption near the edge.", "The shift exceeds the gap that it corrects, so the strength of the absorption near the edge is uncertain. Local fields would lower the index and the absorption most for light polarised perpendicular to its chains."]}, "run_times": {"this_property": ["HSE06 single point with band energies (46 atoms, 30 k-points, bands at 8 k-points): 39 s on 32 vCPUs (AMD EPYC).", "r²SCAN+rVV10 single point with independent-particle optics, 2 runs (46 atoms, 72 k-points): 32 s (1 k-point for the optics, 52 empty bands) and 8.3 min (119 empty bands) on 16 vCPUs (AMD EPYC).", "Together these used 2.7 vCPU-hours."]}}